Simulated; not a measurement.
{"formula": "Ag2SO4", "space_group": "Fddd", "property": "relaxed structure and ground state", "method": {"name": "revPBE", "program": "dft", "in_general": "The crystal is relaxed with density functional theory in a plane-wave PAW code, using revPBE, a GGA functional, with spin. DFT starts from a learned potential's guess (PET-MAD or PET-OMat) where that lies near the starting structure, and from the starting structure too where the guess goes far. A few collinear magnetic orders are tried wherever a moment survives, and the relaxation keeps the starting symmetry unless such an order lowers it. All this is at 0 K, for perfectly ordered crystals, without zero-point energy, spin–orbit coupling, a Hubbard U or long-range dispersion forces."}, "values": {"volume_Å3_per_atom": 17.35, "density_g_per_cm3": 4.26, "formation_energy_eV_per_atom": -0.74, "band_gap_eV": 1.61, "least_direct_gap_eV": 1.66, "magnetic_order": "none"}, "structure": {"origin_choice": 2, "cell": {"a": 5.373, "b": 11.988, "c": 15.082}, "sites": [["Ag", "16g", -0.125, 0.375, 0.0712], ["S", "8a", 0.125, 0.125, 0.125], ["O", "32h", 0.0356, 0.3037, 0.4341]], "relaxed_in": "revPBE", "starting_structure": "a measured one from the Crystallography Open Database", "before_relaxation": {"space_group": "Fddd", "origin_choice": 2, "cell": {"a": 5.796, "b": 10.224, "c": 12.667}, "sites": [["Ag", "16f", 0.125, 0.4437, 0.125], ["S", "8a", 0.125, 0.125, 0.125], ["O", "32h", 0.0192, 0.2888, 0.4429]]}}, "measured": ["The calculation began from the structure of COD 1509700 (Brese et al., Journal of Solid State Chemistry, 1990, doi:10.1016/0022-4596(90)90310-T)."], "notes_on_the_results": {"notes": ["Relaxed Ag₂SO₄: space group Fddd, 14 atoms in the primitive cell, 17.35 Å³ per atom, 4.26 g/cm³", "Neighbours: Ag has 4 O (2 at 2.20 and 2 at 2.89 Å, the nearest two 176° apart) and 2 Ag at 3.14 Å [AgO₄, with angles of 80, 88, 97 and 176°]. S has 4 O at 1.51 Å. O has 1 S at 1.51 Å and 2 Ag at 2.20 and 2.89 Å.", "The strongest bonds, judged by their lengths, form layers, and the shortest contact between those is Ag–O at 2.89 Å.", "DFT ends in this structure from a learned potential's guess, which lay near the starting structure.", "Formation energy: −0.740 eV per atom, from fcc Ag (space group Fm-3m), orthorhombic S₈ (space group Fddd) and O₂ molecules.", "Magnetism: no moments survive from a start with parallel spins.", "Band gap (revPBE): 1.61 eV, indirect, from a point near k = (0.17, 1, 1) to Γ. The least direct gap is 1.66 eV, at Γ. Here k is in the reciprocal axes of the conventional cell."]}, "run_times": {"this_calculation": ["revPBE single point (14 atoms, 4×4×4 k-mesh, spin-polarised): 29 s on 4 vCPUs (Intel Xeon).", "revPBE relaxation, 2 runs (14 atoms): 9 s (45 k-points, 2 steps) and 66 s (4×4×4 k-mesh, 18 steps) on 4 vCPUs (Intel Xeon).", "revPBE relaxation (14 atoms, 160 k-points, 2 steps): 5 s on 16 vCPUs (Intel Xeon).", "revPBE single point with band energies, 3 runs (14 atoms, 45 k-points): from 8 s (bands at 7 k-points) to 17 s (bands at 59 k-points) on 4 vCPUs (Intel Xeon), summing to 35 s.", "Together these used 11 vCPU-minutes."]}}